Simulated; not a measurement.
{"series": "Capture at the levels of N_O–Ti_Ga in β-Ga₂O₃", "what_changes": "the charge", "about": "These values are gathered from the members' own records, and the series may have further members that aren't given here. A pair of members is compared in the methods that have both. The methods disagree on it if two put it in opposite orders, each by more than any stated margin, and it's otherwise too close to tell if one is within that margin. Signs are counted likewise. A percentage is null where the mean size is within the margin. Agreement between methods doesn't show that they're right.", "quantities": [{"quantity": "the level above the valence band, in eV", "methods_and_checks": ["DFT, in supercells of 120 to 224 sites, with the screened hybrid HSE06, r²SCAN with 1/ε∞ of exact exchange (DD-r²SCAN), the middle-range hybrid HISS and plain r²SCAN. Each has its own band edges and its own curves, along the line between the two charges' minima. A small v is a vacancy. HSE06's levels passed their lab check, missing 55 measured ones, mostly in Si, Ge and GaN, by 0.13 eV on average (10% of the gap), while HISS's and r²SCAN's failed it. HSE06's differences within a host missed by 0.14 eV, nearly their own mean size, its only three in oxides were about 0.4 eV too shallow, and no gate oxide or silicon nitride was checked."], "members": [{"member": "(+2/+1)", "note": "It lies on site 2 of Ga's 2 kinds (6 O at a mean 2.00 Å in the crystal) and site 3 of O's 3 kinds (3 Ga at a mean 1.87 Å in the crystal). Its own record has further notes.", "HSE06": 1.39, "DD-r²SCAN": 1.78, "HISS": 1.87, "r²SCAN": 0.33}, {"member": "(+1/0)", "note": "It lies on site 2 of Ga's 2 kinds (6 O at a mean 2.00 Å in the crystal) and site 3 of O's 3 kinds (3 Ga at a mean 1.87 Å in the crystal). Its own record has further notes.", "HSE06": 1.76, "DD-r²SCAN": 2.58, "HISS": 2.46, "r²SCAN": 0.97}], "agreement": {"margin": 0.03, "all methods": {"on_each_member's_sign": {"disagree": 0}, "on_each_pair's_order": {"disagree": 0}}, "DD-r²SCAN against HSE06": {"on_each_member's_sign": {"disagree": 0}, "on_each_pair's_order": {"disagree": 0}, "mean_difference": 0.605, "mean_absolute_difference_as_percent_of_the_mean_size": 38.4, "mean_absolute_difference_in_changes_between_members_as_percent_of_their_mean_size": 116.2}, "HISS against HSE06": {"on_each_member's_sign": {"disagree": 0}, "on_each_pair's_order": {"disagree": 0}, "mean_difference": 0.59, "mean_absolute_difference_as_percent_of_the_mean_size": 37.5, "mean_absolute_difference_in_changes_between_members_as_percent_of_their_mean_size": 59.5}, "r²SCAN against HSE06": {"on_each_member's_sign": {"disagree": 0}, "on_each_pair's_order": {"disagree": 0}, "mean_difference": -0.925, "mean_absolute_difference_as_percent_of_the_mean_size": 58.7, "mean_absolute_difference_in_changes_between_members_as_percent_of_their_mean_size": 73.0}}}, {"quantity": "the mean of the two charges' relaxation energies, in eV", "methods_and_checks": ["DFT, in supercells of 120 to 224 sites, with the screened hybrid HSE06, r²SCAN with 1/ε∞ of exact exchange (DD-r²SCAN), the middle-range hybrid HISS and plain r²SCAN. Each has its own band edges and its own curves, along the line between the two charges' minima. A small v is a vacancy. These missed their lab check: 20 in HSE06, mostly in GaN, were too large by 0.17 eV on average (53% of their mean), as an offset and not a factor, though changes within a host were good to 28%."], "members": [{"member": "(+2/+1)", "note": "It lies on site 2 of Ga's 2 kinds (6 O at a mean 2.00 Å in the crystal) and site 3 of O's 3 kinds (3 Ga at a mean 1.87 Å in the crystal). Its own record has further notes. r²SCAN's rests on an extended curve.", "HSE06": 2.67, "DD-r²SCAN": 2.82, "HISS": 2.82, "r²SCAN": 2.48}, {"member": "(+1/0)", "note": "It lies on site 2 of Ga's 2 kinds (6 O at a mean 2.00 Å in the crystal) and site 3 of O's 3 kinds (3 Ga at a mean 1.87 Å in the crystal). Its own record has further notes.", "HSE06": 1.35, "DD-r²SCAN": 1.45, "HISS": 1.51, "r²SCAN": 1.17}], "agreement": {"margin": 0.03, "all methods": {"on_each_member's_sign": {"disagree": 0}, "on_each_pair's_order": {"disagree": 0}}, "DD-r²SCAN against HSE06": {"on_each_member's_sign": {"disagree": 0}, "on_each_pair's_order": {"disagree": 0}, "mean_difference": 0.125, "mean_absolute_difference_as_percent_of_the_mean_size": 6.2, "mean_absolute_difference_in_changes_between_members_as_percent_of_their_mean_size": 3.8}, "HISS against HSE06": {"on_each_member's_sign": {"disagree": 0}, "on_each_pair's_order": {"disagree": 0}, "mean_difference": 0.155, "mean_absolute_difference_as_percent_of_the_mean_size": 7.7, "mean_absolute_difference_in_changes_between_members_as_percent_of_their_mean_size": 0.8}, "r²SCAN against HSE06": {"on_each_member's_sign": {"disagree": 0}, "on_each_pair's_order": {"disagree": 0}, "mean_difference": -0.185, "mean_absolute_difference_as_percent_of_the_mean_size": 9.2, "mean_absolute_difference_in_changes_between_members_as_percent_of_their_mean_size": 0.8}}}, {"quantity": "the classical barrier to capturing an electron, in eV, where the level is in the gap and the curves give one under 2.5", "methods_and_checks": ["DFT, in supercells of 120 to 224 sites, with the screened hybrid HSE06, r²SCAN with 1/ε∞ of exact exchange (DD-r²SCAN), the middle-range hybrid HISS and plain r²SCAN. Each has its own band edges and its own curves, along the line between the two charges' minima. A small v is a vacancy. These missed their lab check: half of 16 in HSE06 were 0.12 to 2.3 eV where the measured activation energy is under 0.09, so a high one doesn't show that the real capture is slow."], "members": [{"member": "(+2/+1)", "note": "It lies on site 2 of Ga's 2 kinds (6 O at a mean 2.00 Å in the crystal) and site 3 of O's 3 kinds (3 Ga at a mean 1.87 Å in the crystal). Its own record has further notes. HSE06's, DD-r²SCAN's, HISS's and r²SCAN's rest on an extended curve.", "HSE06": 0.09, "DD-r²SCAN": 0.01, "HISS": 0.06, "r²SCAN": 0.05}, {"member": "(+1/0)", "note": "It lies on site 2 of Ga's 2 kinds (6 O at a mean 2.00 Å in the crystal) and site 3 of O's 3 kinds (3 Ga at a mean 1.87 Å in the crystal). Its own record has further notes."}]}, {"quantity": "the classical barrier to capturing a hole, in eV, where the level is in the gap and the curves give one under 2.5", "methods_and_checks": ["DFT, in supercells of 120 to 224 sites, with the screened hybrid HSE06, r²SCAN with 1/ε∞ of exact exchange (DD-r²SCAN), the middle-range hybrid HISS and plain r²SCAN. Each has its own band edges and its own curves, along the line between the two charges' minima. A small v is a vacancy. These missed their lab check: half of 16 in HSE06 were 0.12 to 2.3 eV where the measured activation energy is under 0.09, so a high one doesn't show that the real capture is slow."], "members": [{"member": "(+2/+1)", "note": "It lies on site 2 of Ga's 2 kinds (6 O at a mean 2.00 Å in the crystal) and site 3 of O's 3 kinds (3 Ga at a mean 1.87 Å in the crystal). Its own record has further notes."}, {"member": "(+1/0)", "note": "It lies on site 2 of Ga's 2 kinds (6 O at a mean 2.00 Å in the crystal) and site 3 of O's 3 kinds (3 Ga at a mean 1.87 Å in the crystal). Its own record has further notes. DD-r²SCAN's rests on an extended curve.", "HSE06": 0.05, "r²SCAN": 0.0}]}]}